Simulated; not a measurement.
{"formula": "Rb3BiO3", "space_group": "P2_13", "property": "electronic permittivity and Born charges", "method": {"name": "HSE06 perturbation theory, with the ions held, on the structure from r²SCAN", "program": "dft", "known_error": "In our tests of HSE06 on 19 crystals without moments, the electronic permittivity was typically 2% from the measured one, and at worst 35% too low."}, "notes": ["The indices and the reflectance, at normal incidence, hold well below the gap and above the vibrations, and the polarisability is by Clausius and Mossotti's relation.", "Tensors have x along a and y in the plane of a and b, and a Born tensor is that of the atom at its site's listed position, with a row for each direction of the field. An element's sites are numbered in the structure's order.", "The structure's stability wasn't tested in HSE06.", "The values leave out spin–orbit coupling."], "caution": "Some of these results are doubtful; see the notes after them.", "structure": {"cell": {"a": 8.784}, "sites": [["Rb", "4a", 0.0238, 0.0238, 0.0238], ["Rb", "4a", 0.2856, 0.2856, 0.2856], ["Rb", "4a", 0.7906, 0.7906, 0.7906], ["Bi", "4a", 0.5161, 0.5161, 0.5161], ["O", "12b", 0.0042, 0.214, 0.4405]], "relaxed_in": "r²SCAN", "starting_structure": "a calculated one from the Materials Project"}, "values": {"electronic_permittivity": 2.96, "refractive_index": 1.72, "principal_refractive_indices": [1.721, 1.721, 1.721], "birefringence": 0.0, "reflectance_below_the_gap": 0.07, "electronic_polarisability_Å3_per_formula_unit": 16.0, "electronic_permittivity_tensor": [[2.96, 0, 0], [0, 2.96, 0], [0, 0, 2.96]], "born_charges_e": [{"site": "Rb1", "mean": 1.33, "tensor": [[1.33, -0.04, 0.02], [0.02, 1.33, -0.04], [-0.04, 0.02, 1.33]]}, {"site": "Rb2", "mean": 1.17, "tensor": [[1.17, 0.02, 0.06], [0.06, 1.17, 0.02], [0.02, 0.06, 1.17]]}, {"site": "Rb3", "mean": 1.15, "tensor": [[1.15, -0.1, -0.12], [-0.12, 1.15, -0.1], [-0.1, -0.12, 1.15]]}, {"site": "Bi", "mean": 1.89, "tensor": [[1.89, -0.25, -0.29], [-0.29, 1.89, -0.25], [-0.25, -0.29, 1.89]]}, {"site": "O", "mean": -1.85, "tensor": [[-1.41, -0.23, 0.04], [0.05, -2.7, 0.18], [-0.01, 0.48, -1.44]]}]}, "ground_state": {"method": "r²SCAN", "program": "dft", "energy_above_hull_meV_per_atom": 0, "magnetic_order": "none"}, "notes_on_the_results": {"notes": ["Those differ slightly, which adds to the error of any difference between the runs, and can by itself fail a check.", "The field's k-mesh was a little too coarse. So HSE06's response is corrected by two thirds of the change that r²SCAN shows from that mesh to a converged one, since HSE06's electronic permittivity changed by about that share in our tests. Uncorrected, the mean electronic permittivity is 2.93.", "The remaining notes are on the crystal's structure and ground state.", "Learned potentials relaxed some other structures of this formula and put them higher, and DFT didn't calculate them, so one may still be lower.", "Without spin–orbit coupling, a wide gap in r²SCAN of an oxide of Bi is typically within about 10% of the measured edge of absorption."]}, "run_times": {"this_property": ["HSE06 single point (28 atoms, 4 k-points): 11 s on 16 vCPUs (AMD EPYC).", "HSE06 DFPT permittivity and Born charges with their ground state (28 atoms, 4 k-points): 12 min on 16 vCPUs (Intel Xeon).", "r²SCAN DFPT permittivity and Born charges with their ground state (28 atoms, 4 k-points): 82 s on 4 vCPUs (AMD EPYC).", "r²SCAN DFPT permittivity and Born charges with their ground state (28 atoms, 3×3×3 k-mesh, further k-points of its own for the field's response): 26 s on 16 vCPUs (AMD EPYC).", "Together these used 3.4 vCPU-hours."]}}